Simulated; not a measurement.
{"step": "Ru(EtCp)(dmpd)* → Ru(dmpd)* + (EtCp)*", "covered_by": "(EtCp)*, 2 in the cell, or 1.2 a nm²", "abbreviations": {"dmpd": "2,4-dimethylpentadienyl, C7H11", "EtCp": "ethylcyclopentadienyl, C7H9"}, "face": "Ru(10-15)", "about": "Part of a network of reactions for the thermal atomic layer deposition of Ru on itself. The slab was cut from the crystal at rev-vdW-DF2's lattice (a = 2.711, c = 4.276 Å), and is 7.2 Å thick, with its lowest 50% of atoms held. It has narrow (0001) terraces, between steps of both close-packed sorts. In rev-vdW-DF2's tests of this slab with Cl, CO and an adatom, a finer k-mesh than the energies' moved an energy of adsorption by up to 0.01 eV (0.6%), a wider cell (where the site was the same) by 0.01 eV (0.6%), and more held layers by 0.13 eV (7.0%), where the percentages are of those energies' mean size.", "method": "Plane-wave PAW DFT in our DFT code. rev-vdW-DF2 made the structures and vibrations, from starts that learned potentials proposed, and r²SCAN+rVV10, optB88-vdW and RPBE are single points on those structures. optB88-vdW is close kin to rev-vdW-DF2, so their agreement shows little. RPBE has no dispersion, so it binds large fragments too weakly, to the slab and to each other. A star marks what is adsorbed. Energies are electronic, with no zero-point energy unless they say so. PET-MAD ran with D3 dispersion. The slab is Ru100, with its lowest 50 atoms held, in a cell of 1.69 nm² by 25 Å, with a dipole correction. Its k-mesh is 2×2 shifted for structures and 2×2 shifted for energies, which are extrapolated from a Gaussian smearing of 0.2 eV. Each energy had a search for lower electronic states. rev-vdW-DF2's also tested for a magnet, and the other methods have spin only where it found one. In a bond or a structure the slab's atoms are marked (s) and the layer's (l), and z is from the slab's highest atom under the layer alone. Atoms count as bonded within 1.22 times the sum of their covalent radii plus 0.1 Å, and hollows of different stacking aren't told apart. Wavenumbers are with the slab held still, so by the reduced mass the stretch of a bond to one of its atoms is too low, by up to about half where that atom is much the lighter. The layer is held still too, so the stretch of a heavy atom's bond to one of its light atoms can be several times too low. The layer's copies are spectators, and whatever the equation names is added to them. Every structure has that same count, which stay whole on the slab but are arranged anew, and its energy is taken against the layer alone, as its own search arranged it, which needn't be the lowest way. What is added can squeeze the spectators into the rest of a small cell, which can cost more than on a wide face at this coverage. Only a metal atom that is added, bare or in a complex, may bond to spectators, and not if one of its ligands is their like. Any other bond to one counts as another species, and so as another step. Whether such a layer would form, or last at a process's temperature, isn't tested here. Each reactant and product is at its lowest found, in a cell of its own with the whole layer. But Ru(EtCp)(dmpd)* was sought by landing the free molecule, so a lower form may lie behind a barrier. A path may pass through such a form, and the values still count from the given one.", "the_layer_alone_in_rev-vdW-DF2": {"copies_by_their_bonds": {"C to 1 Ru (×4); C to 2 Ru": 1, "C to 1 Ru (×4)": 1}}, "search": "The learned potential PET-MAD began 32 scans, tried tops in 96 further arrangements of the spectators, and refined the lowest. Another search began from a low pose of Ru(EtCp)(dmpd)* that DFT had relaxed. DFT tried only the lowest few paths, and a lower one may exist. Moves between sites, of the spectators too, are taken to be faster than the step.", "known_errors": ["Against 15 barriers of small molecules on Ru, Rh, Ir and NiAl, derived from measurements (three are those of functionals that match molecular beams, one of them RPBE), the mean absolute error was 0.41 eV (46% of the mean size) in rev-vdW-DF2, 0.50 (55%) in r²SCAN+rVV10, 0.35 (39%) in optB88-vdW and 0.16 (18%) in RPBE. On average rev-vdW-DF2 put the 7 from the gas 0.56 eV (77%) too low, the 5 splittings on the surface 0.29 eV (31%) too low and the 3 recombinations 0.28 eV (22%) too high. In rev-vdW-DF2, 29 differences between them of over 0.2 eV (0.87 on average) were 58% off, and 86% had the right sign. So rev-vdW-DF2 missed our pass mark (0.2 eV and 25%, with differences under 50% off and 85% right in sign). RPBE met it. Trends between faces are barely tested. No measured case had a halogen, a precursor or a large ligand, or was on Mo or a silicide.", "In all 26 whole reactions that were checked against tabulated enthalpies (of metal halides, carbonyls and RuO₄), all four methods put the way from the gaseous precursor to the film too far uphill, by a mean 1.6 to 1.9 eV a molecule (47% to 57% of the mean size). Their spread doesn't show this error, and how it's shared among the steps is unknown.", "That check is of clean faces. Among spectators only two values were checked, water's binding among O on Ru and CO's barrier to burning among O on Rh (with 0.44 of a layer, against the measured 0.5), and the mean absolute error was 0.18 eV (20% of the mean size) in rev-vdW-DF2, 0.33 (37%) in r²SCAN+rVV10, 0.18 (21%) in optB88-vdW and 0.27 (30%) in RPBE. These are too few for a pass.", "A lower arrangement may exist. A fragment that is no step's reactant has seldom had such a start.", "Of 161 random states and tops on covered faces, a search twice as long from another seed found one lower by over 0.1 eV for 29 (18%), by 1.12 eV at most, and only a higher one for 25. It found one for 1 of the 2 that had none.", "In 14 random cases with no spin in the narrower cells, VASP's r²SCAN+rVV10 gave the saddles' heights over their two ends within 0.008 eV of this program's on average (1.0% of their mean size), and 0.04 eV at worst."], "outcome": "The top is a saddle that was converged on DFT's forces, with a negative curvature along its mode. DFT relaxations from its two sides gave the structures before and after it. Those could stop at 0.05 eV/Å, so either may be a shelf and no true minimum. The saddle's mode hardly changes the reacting Ru–C distance, so it's mainly another motion, such as a turn, a slide or an approach to the slab.", "top_above_the_reactants_eV": {"covered": {"rev-vdW-DF2": 1.08, "r²SCAN+rVV10": 1.19, "optB88-vdW": 1.27, "RPBE": 1.92, "range": "0.84 eV, 62% of their mean size (0.19 eV without RPBE)"}}, "top_above_the_free_molecule_eV": {"covered": {"rev-vdW-DF2": -2.69, "r²SCAN+rVV10": -3.07, "optB88-vdW": -2.6, "RPBE": 1.21, "range": "4.28 eV, 179% of their mean size (0.47 eV without RPBE)", "signs": "differ, but only by RPBE's"}}, "entrance": "PET-MAD pressed the molecule through the layer onto the slab and lifted it off in several ways, and DFT relaxed only the highest point of the lowest one or two, with the height of its centre held and springs that keep its bonds from stretching far, which can raise it. A point whose layer then moved by over 0.8 Å is passed over, so the easiest way in may be lower. It lay 5.5 Å from the slab, and at -0.18 eV against the free molecule in rev-vdW-DF2. So no clear barrier over the gas was seen, but the potential may hide one further in. The layer moved by up to 0.7 Å in that relaxation, so a point further in may lie higher.", "rates": {"about": "By transition-state theory, at kT/h over the highest in free energy of the top and the two sides, with no tunnelling, diffusion or count of equivalent paths. Where two fragments meet, a constant is per site, and is to be multiplied by both coverages. The adsorbate's atoms vibrate harmonically on a rigid slab, with imaginary modes and those under 50 cm⁻¹ raised to that, which understates the entropy of what is loosely bound. They leave out the layer's own vibrations and the entropy of its arrangements. The products apart have no energy here, so no rise to them is counted.", "°C": [200, 300, 400], "forward": {"rev-vdW-DF2_zero_point_change_to_the_top_eV": -0.23, "rev-vdW-DF2_prefactor_over_the_top_at_300_°C_per_s": "1.7e+11", "log10_rate_constant_per_s": {"rev-vdW-DF2": [2.1, 3.7, 4.8], "r²SCAN+rVV10": [0.9, 2.7, 4.0], "optB88-vdW": [0.1, 2.0, 3.4], "RPBE": [-6.8, -3.6, -1.4], "range": [8.9, 7.3, 6.2], "range_without_RPBE": [2.0, 1.7, 1.4]}}, "from_the_gas": {"about": "Of an ideal gas that is trapped at every collision, and then either leaves or takes this step, on 15 sites a nm². It assumes a free way to where the path begins, which may be a ready hole in the layer, so the real chance may be orders of magnitude lower.", "collisions_per_site_and_s_at_10_Pa": [4700.0, 4300.0, 4000.0], "log10_chance_per_collision_if_the_way_in_is_free": {"rev-vdW-DF2": [0.0, 0.0, 0.0], "r²SCAN+rVV10": [0.0, 0.0, 0.0], "optB88-vdW": [0.0, 0.0, 0.0], "RPBE": [-17.1, -15.2, -13.8], "range": [17.1, 15.2, 13.8], "range_without_RPBE": [0.0, 0.0, 0.0]}}}, "in_rev-vdW-DF2": {"apart": {"Ru(EtCp)(dmpd)*": "Ru to 3 Ru; C to 1 Ru (×5)"}, "along_the_path": {"before": {"eV_against_the_top_on_the_structures_mesh": -0.14, "parting_Ru1–C34_Å": 2.21, "bonded": "Ru to 5 Ru; C to 1 Ru (×5); H to 1 Ru; C to 2 Ru (×2)"}, "top": {"eV_against_the_top_on_the_structures_mesh": 0.0, "parting_Ru1–C34_Å": 2.23, "bonded": "Ru to 5 Ru; C to 1 Ru (×4); C to 3 Ru; H to 1 Ru; C to 2 Ru"}, "after": {"eV_against_the_top_on_the_structures_mesh": -0.87, "parting_Ru1–C34_Å": 3.07, "bonded": "Ru to 5 Ru; C to 1 Ru (×5); C to 3 Ru; H to 1 Ru; C to 2 Ru"}}, "at_the_top": {"bonds_to_the_slab_Å": {"Ru1–Ru(s)": [2.61, 2.63, 2.66, 2.69, 2.72], "C12–Ru(s)": [2.19], "C13–Ru(s)": [2.2, 2.32, 2.4], "H15–Ru(s)": [1.9], "C27–Ru(s)": [2.23], "C28–Ru(s)": [2.39, 2.42], "C30–Ru(s)": [2.12], "C32–Ru(s)": [2.33]}, "own_bonds_Å": {"Ru1–C2": 2.17, "Ru1–C5": 2.22, "C2–C5": 1.43, "C5–C6": 1.5, "Ru1–C10": 2.25, "C5–C10": 1.43, "C10–C12": 1.5, "C12–C13": 1.46, "C13–H15": 1.17, "C12–C16": 1.52, "C20–C24": 1.52, "C24–C27": 1.51, "C27–C28": 1.46, "C28–C30": 1.46, "C30–C32": 1.45, "Ru1–C34": 2.23, "C27–C34": 1.5, "C32–C34": 1.51}, "bader_charge_e": -0.92, "bader_charges_e": {"Ru1": 0.31, "C2": -0.18, "C5": -0.07, "C6": 0.04, "C10": -0.12, "C12": -0.07, "C13": -0.3, "C16": 0.02, "C20": 0.02, "C24": 0.04, "C27": -0.1, "C28": -0.18, "C30": -0.14, "C32": -0.15, "C34": -0.14}, "work_function_eV": {"the_layer_alone": 3.96, "with_it": 3.56}, "wavenumbers_cm-1": "45i 72 87 88 98 107 134 138 152 174 182 183 207 213 226 230 247 261 286 294 323 336 342 345 372 406 436 440 462 485 517 533 558 606 660 680 702 716 736 745 783 794 822 851 857 883 910 928 934 950 952 958 960 991 996 1010 1015 1028 1048 1083 1106 1142 1156 1169 1184 1206 1218 1257 1268 1281 1298 1306 1332 1335 1346 1351 1365 1370 1404 1407 1424 1425 1428 1441 1444 2178 2435 2668 2814 2821 2883 2883 2921 2925 2939 2953 2955 2958 2962 2971 2997 3004 3005 3036 3054", "to_the_nearest_spectators_Å": ["H18–H(l) 1.87", "H4–H(l) 1.92"]}}, "notes": ["On the clean face, the Ru–C distance is already 2.60 Å in the minimum before the saddle, which is past what counts as a bond. ", "The two faces' tops are bound in unlike ways, so their difference includes a change of path.", "Where a top lies below the reactants or the products, the barrier is only the rise to the higher of those."], "run_times": ["a search for a fragment's layers with the learned potential PET-MAD (260 atoms): 8,901 s on 16 vCPUs (AMD EPYC).", "anneals by molecular dynamics, and relaxations with a learned potential, and not DFT (132 atoms): 104 s on one shared H100.", "relaxations with a learned potential, and not DFT (132 atoms): 2 s on one shared H100.", "rev-vdW-DF2 relaxation of a slab in our DFT code, 4 runs (132 atoms): 481 to 1,185 s each on 16 vCPUs (AMD EPYC).", "rev-vdW-DF2 single point on a slab in our DFT code, with a search for lower electronic states, 4 runs (132 to 167 atoms): 143 to 1,683 s each on 16 vCPUs (AMD EPYC, Intel Xeon).", "a search for a fragment's poses with the learned potential PET-MAD (135 atoms): 2,777 s on 16 vCPUs (AMD EPYC).", "a search for a step's saddles with the learned potential PET-MAD, 3 runs (135 to 167 atoms): 2,717 to 6,174 s each on 16 vCPUs (AMD EPYC, Intel Xeon).", "a search for a fragment's poses among spectators with the learned potential PET-MAD (167 atoms): 4,407 s on 16 vCPUs (Intel Xeon).", "rev-vdW-DF2 search for a saddle and its ends in our DFT code, with the learned potential PET-MAD choosing the steps, 2 runs (167 atoms): 8,260 to 15,572 s each on 16 vCPUs (AMD EPYC, Intel Xeon).", "r²SCAN+rVV10 single point on a slab in our DFT code, with a search for lower electronic states, 2 runs (132 to 167 atoms): 588 to 603 s each on 16 vCPUs (Intel Xeon).", "optB88-vdW single point on a slab in our DFT code, with a search for lower electronic states, 2 runs (132 to 167 atoms): 96 to 103 s each on 16 vCPUs (AMD EPYC).", "RPBE single point on a slab in our DFT code, with a search for lower electronic states, 2 runs (132 to 167 atoms): 69 to 110 s each on 16 vCPUs (AMD EPYC, Intel Xeon).", "rev-vdW-DF2 force constants of an adsorbate by finite differences in our DFT code, 6 runs (167 atoms): 1,414 to 3,601 s each on 16 vCPUs (Intel Xeon)."]}